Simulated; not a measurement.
{"formula": "Pu3O5N", "space_group": "C2/c", "property": "orbital make-up of the electronic states", "method": {"name": "r²SCAN+U (U = 1 eV on Pu), with Löwdin's projections of the states", "program": "dft", "known_error": "We haven't tested it with a U on an f shell, and without a U another choice of orbitals often changes a share by 10 to 60% of itself, and typically moves a centre by 0.1 eV, or by 0.3 for an early metal's d and 0.7 for a metal's p."}, "notes": ["The DFT code projects the states on free atoms' orbitals, made orthogonal by Löwdin's method, and our own script averages over energy, so counts and shares are approximate.", "A shell's centre is the mean energy of the middle 80% of its filled states, over all its element's atoms, and its marks are the means around their 10% and 90% points. Its count includes its share of the bonds, so a formally empty shell has one too.", "What a shell has below the lowest energy that is counted, as in the 2s bands of N, O and F, is left out, so its count can be short.", "Energies are from the Fermi level, and states are counted down to −12 eV. A shell may have gaps between its marks, so its centre is a mean and needn't be a level. Weight in a distant band can pull a mark far out, and the centre too.", "The U lowers the filled states of the shell that it acts on and raises the empty ones, so these figures depend on its size.", "In reality the 5f states of Pu are much changed by spin–orbit coupling and by correlation, which are left out, so their figures are only a rough guide.", "Densities of states are of both spins, and are converged to about 5%, except beside narrow peaks and in dips. Those at the Fermi level are averaged over about 0.1 eV, so beside a steep edge they take in its tail.", "The rest of the states lies in shells that aren't named, such as most elements' outer s, or in no orbital, as between the atoms. Most metals' empty p shells aren't projected on, so their neighbours' counts and shares take in part of that weight.", "The d shell of Pu is wide enough to take in part of the neighbours' states, so its weight in the filled states and at the Fermi level can be too high.", "The remaining notes are on the crystal's structure and ground state.", "r²SCAN+U can choose the wrong magnetic order, or give one to a crystal that really has none."], "caution": "The crystal's structure or ground state is in some doubt; see the notes after the results.", "values": {"filled_shells": {"Pu 6d": {"electrons_per_atom": 1.4, "centre_eV": -4.16, "lower_mark_eV": -5.3, "upper_mark_eV": -2.1}, "Pu 5f": {"electrons_per_atom": 4.8, "centre_eV": -1.95, "lower_mark_eV": -3.7, "upper_mark_eV": -0.9}, "N 2p": {"electrons_per_atom": 3.6, "centre_eV": -2.38, "lower_mark_eV": -4.4, "upper_mark_eV": -1.0}, "O 2p": {"electrons_per_atom": 4.7, "centre_eV": -3.41, "lower_mark_eV": -5.0, "upper_mark_eV": -1.6}}, "states_at_the_fermi_level_per_eV_per_atom": 0.031, "mean_states_per_eV_per_atom_in_ranges_from_the_fermi_level": {"−1.5 to 0 eV": 0.62, "−0.3 to 0 eV": 0.05, "0 to 0.3 eV": 0.14, "0 to 1.5 eV": 0.34}, "shares_at_the_fermi_level_percent": {"Pu 5f": 62, "N 2p": 19, "O 2p": 11, "Pu 6d": 4, "the rest": 4}, "states_at_the_fermi_level_per_eV_per_atom_of_its_element": {"Pu 6d": 0.003, "Pu 5f": 0.057, "N 2p": 0.054, "O 2p": 0.006}}, "structure": {"cell": {"a": 12.108, "b": 5.413, "c": 7.536, "beta": 108.07}, "sites": [["Pu", "4a", 0, 0, 0], ["Pu", "8f", 0.1661, 0.4943, 0.3328], ["N", "4e", 0, 0.2135, 0.25], ["O", "4e", 0, 0.7276, 0.25], ["O", "8f", 0.1651, 0.249, 0.0782], ["O", "8f", 0.1675, 0.2527, 0.5877]], "relaxed_in": "r²SCAN+U (U = 1 eV on Pu)", "starting_structure": "a calculated one from the Alexandria database"}, "ground_state": {"method": "r²SCAN+U", "program": "dft", "energy_above_hull_meV_per_atom": 90, "magnetic_order": "ferromagnetic"}, "notes_on_the_results": {"notes": ["Within 1.5 eV of the Fermi level the density of states, per eV and atom and averaged over about 0.1 eV, is highest (1.39) at −1.25 eV. Within 1.5 eV of the Fermi level it is lowest (0.026) at −0.05 eV.", "The remaining notes are on the crystal's structure and ground state.", "The ground state's moments on plutonium are the spins alone, without the orbital moments that spin–orbit coupling brings. The real moments on plutonium, and their order, may be quite different, or they may vanish.", "The gap depends on the magnetic order: on the k-points of the final runs in r²SCAN+U, an order with opposed spins at +5.6 meV per Pu has a gap of about 0.3 eV, where the given order has none.", "The electrons with a U may settle in several states, and this is the lowest that a search found in this cell.", "The crystal comes out as a metal with its U, which suits insulators: a U favours moments, and an order of charges or orbitals that would open a gap can be missed."]}, "run_times": {"this_property": ["r²SCAN+U single point with density of states (18 atoms, 245 k-points, 1,764-point k-mesh for the density of states, spin-polarised): 12 min on 16 vCPUs (Intel Xeon)."]}}